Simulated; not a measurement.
{"formula": "Bi2O3", "space_group": "Pccn", "property": "Seebeck coefficient against doping and temperature", "of": {"carriers": "electrons"}, "method": {"name": "Boltzmann equation at a constant relaxation time, on r²SCAN's bands with spin–orbit coupling", "program": "The DFT code and BoltzTraP2 26.3.1", "known_error": "In our only tests with gaps over 1 eV in r²SCAN, on three oxides and TiCoSb, whose gaps reach 2.2 eV, it fell short of all 14 measured coefficients, typically by a third. Our checks add no k-points between the lines that a note describes, so a value can occasionally be off by several times what they show, above all where many bands cross near an edge, as in a supercell."}, "notes": ["Each mass is that of one parabolic band with as many electrons and the same conductivity or Seebeck coefficient.", "The values without an axis are for grains of all orientations side by side.", "While one sign of carrier conducts, the coefficient depends on how the relaxation time changes with energy, and not on its length. The second set of values has scattering in proportion to the density of states, which in doped crystals missed measurements by more, nearly always falling short, and sometimes had the wrong sign.", "Doping only moves the Fermi level in the static crystal's bands, which is crude at 10²¹ per cm³. Phonon drag and polarons are left out, and whether the crystal can be so doped or so heated isn't calculated."], "structure": {"cell": {"a": 5.118, "b": 12.689, "c": 5.602}, "sites": [["Bi", "8e", 0.0418, 0.1261, 0.1823], ["O", "4c", 0.25, 0.25, 0.4902], ["O", "8e", 0.1256, 0.0575, 0.8343]], "relaxed_in": "r²SCAN", "starting_structure": "a measured one from the Crystallography Open Database"}, "values": {"net_doping_per_cm3": [1e+18, 1e+19, 1e+20, 1e+21], "seebeck_coefficient_microvolt_per_K": {"300 K": [-460, -265, -103, -39], "600 K": [-561, -365, -185, -73], "900 K": [-631, -433, -246, -104]}, "seebeck_coefficient_with_scattering_by_density_of_states_microvolt_per_K": {"300 K": [-414, -222, -62, 21], "600 K": [-496, -300, -117, 9], "900 K": [-549, -352, -161, -11]}, "seebeck_coefficient_by_axis_microvolt_per_K": {"a": {"300 K": [-455, -261, -98, -26], "600 K": [-551, -354, -173, -62], "900 K": [-616, -419, -231, -97]}, "b": {"300 K": [-461, -266, -104, -36], "600 K": [-563, -366, -186, -62], "900 K": [-628, -430, -241, -88]}, "c": {"300 K": [-466, -271, -108, -54], "600 K": [-574, -377, -198, -96], "900 K": [-653, -455, -268, -129]}}, "conductivity_over_relaxation_time_1e18_per_ohm_m_s": {"300 K": [0.038, 0.38, 3.7, 29], "600 K": [0.036, 0.36, 3.5, 26], "900 K": [0.032, 0.32, 3.1, 23]}, "conductivity_over_relaxation_time_by_axis_1e18_per_ohm_m_s": {"a": {"300 K": [0.038, 0.38, 3.6, 21], "600 K": [0.035, 0.35, 3.3, 20], "900 K": [0.029, 0.29, 2.7, 18]}, "b": {"300 K": [0.049, 0.49, 4.8, 40], "600 K": [0.048, 0.48, 4.6, 35], "900 K": [0.043, 0.42, 4.1, 29]}, "c": {"300 K": [0.026, 0.26, 2.6, 26], "600 K": [0.026, 0.26, 2.6, 24], "900 K": [0.025, 0.25, 2.5, 22]}}, "fermi_level_above_the_conduction_band_bottom_eV": {"300 K": [-0.07, -0.01, 0.09, 0.34], "600 K": [-0.2, -0.08, 0.06, 0.32], "900 K": [-0.36, -0.18, 0.01, 0.28]}, "conductivity_mass_in_electron_masses": {"300 K": [0.75, 0.75, 0.76, 0.98], "600 K": [0.78, 0.78, 0.8, 1.1], "900 K": [0.87, 0.87, 0.9, 1.2]}, "seebeck_mass_in_electron_masses": {"300 K": [0.77, 0.77, 0.8, 1.3], "600 K": [0.85, 0.85, 0.91, 1.3], "900 K": [0.97, 0.97, 1.0, 1.3]}, "highest_power_factor_over_relaxation_time_1e10_W_per_m_K2_s": {"300 K": null, "600 K": 15, "900 K": 26}, "doping_at_that_power_factor_per_cm3": {"300 K": null, "600 K": 5e+20, "900 K": 6e+20}, "seebeck_coefficient_at_that_power_factor_microvolt_per_K": {"300 K": null, "600 K": -98, "900 K": -133}, "with_a_coefficient_of_at_least_100_microvolt_per_K": {"highest_power_factor_over_relaxation_time_1e10_W_per_m_K2_s": {"300 K": 3.9, "600 K": 15}, "doping_at_that_power_factor_per_cm3": {"300 K": 1e+20, "600 K": 5e+20}, "seebeck_coefficient_at_that_power_factor_microvolt_per_K": {"300 K": -101, "600 K": -102}}, "gap_of_these_bands_eV": 2.61}, "ground_state": {"method": "r²SCAN", "program": "dft", "energy_above_hull_meV_per_atom": 0, "magnetic_order": "none"}, "notes_on_the_results": {"notes": ["The bands have a gap of 2.61 eV, against a gap of 2.70 eV without spin–orbit coupling.", "The sums count the calculated bands' states within 1.2 eV of the band edges, with BoltzTraP2's limit on the Fermi function's argument (fd._FD_XMAX) set to 60. For the second set, our script finds the mean squared velocity at each energy in bins of 0.005 meV, on up to eight randomly shifted k-meshes.", "BoltzTraP2 interpolated the bands from 441 k-points that symmetry leaves distinct, and misses further points near the edges by about 1 meV. The crystal's lattice planes lie up to 12.7 Å apart, so each k-point near a band edge was put on a line of 16 across the zone, at right angles to those planes. As a check, the sums were repeated with lines of half as many, and with a Fourier series that is smoother from one line to the next, each time with other random shifts. That changes the given tables of Seebeck coefficients and conductivities by 2% or less, with a coefficient's size taken as at least 86 μV/K and at most 500. Any that it changes by over 5%, or doesn't give, is null, as is an axis's coefficient wherever its conductivity is. So is any mass or power factor that rests on one, or itself changes by over 10%, or whose best doping isn't settled.", "The highest power factor is sought among the dopings of 10¹⁷ to 10²¹ per cm³ that give the coefficient the carriers' own sign, and leave the Fermi level within 0.5 eV of the gap. At 600 K its coefficient is under 100 μV/K in size, so the carriers' own conduction of heat would leave a poor thermoelectric.", "The remaining notes are on the crystal's structure and ground state.", "Without spin–orbit coupling, a wide gap in r²SCAN of an oxide of Bi is typically within about 10% of the measured edge of absorption."]}, "run_times": {"this_property": ["r²SCAN+SOC single point with band energies, 5 runs (20 atoms, 24 k-points): from 26 s (bands at 21 k-points) to 3.5 min (bands at 176 k-points) on 16 vCPUs, summing to 6.5 min.", "BoltzTraP2, band interpolation and Boltzmann transport, 3 runs (20 atoms, 15 bands): from 15 s (240 irreducible k-points) to 21 s (441 irreducible k-points) on 4 vCPUs (AMD EPYC), summing to 51 s.", "Together these used 1.8 vCPU-hours."]}}